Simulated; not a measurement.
{"formula": "CrSe2", "space_group": "R3m", "property": "lattice thermal conductivity", "of": {"temperature_K": 300}, "method": {"name": "the phonons' Boltzmann equation with three-phonon, four-phonon and isotope scattering but none by spins, and wave-like tunnelling between branches, on forces from r²SCAN+rVV10", "program": "The DFT code, phono3py 4.13 and FourPhonon 1.3, with our own scripts for the force constants", "known_error": "In our test of r²SCAN+rVV10 near 300 K on 14 crystals of layers or chains, and none of molecules, it was typically a factor of 1.4 from the measured value, and mostly too high. None of those was a metal or a magnet, or held hydrogen."}, "notes": ["The conductivity is a mean over directions, for the perfect lattice as it is at 0 K, whether or not that survives to this temperature.", "The force constants were fitted to the forces in 62 randomly displaced supercells, with Born charges found by perturbation theory with PBEsol+U, on the crystal as relaxed in that, with a U of 2.8 eV on Cr.", "Across weak bonds the value is the least sure: in three layered crystals, other random supercells moved it by 11 to 24%, and the ratio of the best direction to the worst by up to 37%.", "The strongest bonds set the cubic forces' share, which says little of a loosely held atom.", "The carriers' medians are weighted by the heat that each mode carries, and that of the free path needn't be the product of the other two. These medians follow whichever modes still carry the heat, so more scattering can raise them.", "The carriers' speed along a direction is only its part that way, and the figures that name no direction are of the mean.", "Branches are counted from the lowest at each wavevector.", "The phonons' mesh has 4,761 wavevectors, and a listed mode's share of the heat is that of all its equivalent wavevectors together. The modes nearest Γ also stand for the longer waves that the mesh misses, so their shares, and those of the lowest frequencies, depend on the mesh.", "The grains' walls are taken to scatter every phonon. The values by axis within one grain include tunnelling.", "An element's sites are numbered in the order in which the structure lists them.", "The heat capacity and the diffusivity too are the vibrations' alone.", "Wavevectors q are in the reciprocal axes of the conventional cell.", "The remaining notes are on the crystal's structure and ground state.", "Without a U, the gap in r²SCAN+rVV10 of a compound with moments on an open d shell can be several times too narrow.", "r²SCAN+rVV10 can choose the wrong magnetic order, or give one to a crystal that really has none."], "caution": "The crystal's structure or ground state is in some doubt; see the notes after the results.", "structure": {"cell": {"a": 3.302, "c": 19.253}, "sites": [["Cr", "3a", 0, 0, 0], ["Se", "3a", 0, 0, 0.252], ["Se", "3a", 0, 0, 0.4148]], "relaxed_in": "r²SCAN+rVV10", "starting_structure": "a guess, made by putting other elements into another crystal's structure, and relaxing or resizing it with learned potentials"}, "values": {"conductivity_W_per_m_K": 27, "conductivity_by_axis_W_per_m_K": {"a": 39, "b": 39, "c": 2.4}, "isotopically_pure_conductivity_W_per_m_K": 28, "conductivity_in_100_nm_grains_W_per_m_K": 13, "conductivity_by_axis_within_one_100_nm_grain_W_per_m_K": {"a": 19, "b": 19, "c": 0.98}, "frequency_below_which_heat_is_carried_in_100_nm_grains_cm-1": {"50%": 81, "90%": 125}, "percent_of_heat_by_the_lowest_three_branches_in_100_nm_grains": 95, "lattice_thermal_diffusivity_mm2_per_s": 14, "isochoric_heat_capacity_MJ_per_m3_K": 1.9, "heat_carriers": {"median_free_path_nm": 92, "median_speed_km_per_s": 2.6, "median_lifetime_ps": 28, "percent_of_heat_capacity_that_carries_half_the_heat": 3.8}, "heat_carriers_along_the_best_direction": {"median_speed_km_per_s": 2.3, "median_lifetime_ps": 27, "percent_of_heat_capacity_that_carries_half_the_heat": 2.4}, "heat_carriers_along_the_worst_direction": {"median_speed_km_per_s": 1.3, "median_lifetime_ps": 87, "percent_of_heat_capacity_that_carries_half_the_heat": 0.16}, "frequency_below_which_heat_is_carried_cm-1": {"50%": 67, "90%": 114}, "percent_of_heat_by_frequency_cm-1": {"0 to 20": 5, "20 to 40": 20, "40 to 60": 17, "60 to 80": 20, "80 to 100": 21, "100 to 120": 10, "120 to 140": 5, "over 140": 3}, "percent_of_heat_by_branch": {"1": 31, "2": 29, "3": 38, "4": 0, "5": 1, "6": 1, "7 to 9": 1}, "modes_that_carry_the_most_heat": [{"branch": 3, "at": "q = (1/23, 0, 0)", "equivalent_wavevectors": 6, "frequency_cm-1": 23, "speed_km_per_s": 4.6, "lifetime_ps": 410, "percent_of_heat": 5.4}, {"branch": 3, "at": "q = (0, 1/23, 1/3)", "equivalent_wavevectors": 6, "frequency_cm-1": 24, "speed_km_per_s": 4.1, "lifetime_ps": 280, "percent_of_heat": 2.8}, {"branch": 3, "at": "q = (1/23, 0, 1/3)", "equivalent_wavevectors": 6, "frequency_cm-1": 26, "speed_km_per_s": 4.2, "lifetime_ps": 160, "percent_of_heat": 1.8}, {"branch": 2, "at": "q = (1/23, 0, 0)", "equivalent_wavevectors": 6, "frequency_cm-1": 15, "speed_km_per_s": 2.9, "lifetime_ps": 320, "percent_of_heat": 1.6}, {"branch": 3, "at": "q = (1/23, 1/23, 1/3)", "equivalent_wavevectors": 12, "frequency_cm-1": 41, "speed_km_per_s": 4.3, "lifetime_ps": 66, "percent_of_heat": 1.2}, {"branch": 3, "at": "q = (1/23, 1/23, 0)", "equivalent_wavevectors": 6, "frequency_cm-1": 40, "speed_km_per_s": 4.5, "lifetime_ps": 82, "percent_of_heat": 0.8}, {"branch": 2, "at": "q = (1/23, 1/23, 1/3)", "equivalent_wavevectors": 12, "frequency_cm-1": 26, "speed_km_per_s": 2.8, "lifetime_ps": 110, "percent_of_heat": 0.8}, {"branch": 2, "at": "q = (1/23, 0, 1/3)", "equivalent_wavevectors": 6, "frequency_cm-1": 15, "speed_km_per_s": 2.5, "lifetime_ps": 170, "percent_of_heat": 0.7}], "heat_capacity_weighted_anharmonic_linewidth_percent_of_frequency": 0.8, "cubic_forces_at_classical_thermal_displacements_percent_of_harmonic": 17, "four_phonon_percent_of_heat_carrying_phonons_scattering": 3, "tunnelling_percent_of_conductivity": 0}, "ground_state": {"method": "r²SCAN+rVV10", "program": "dft", "energy_above_hull_meV_per_atom": 151, "magnetic_order": "antiferromagnetic", "kind_of_order_is_decided_in_this_method": false}, "notes_on_the_results": {"notes": ["The forces are those of the antiferromagnetic state that was calculated, at 0 K. Its spins then have less symmetry than the crystal, so the fit averages the force constants over their domains, and misses the harmonic forces by 6.9%. Heat that the spins carry is left out, and so is their scattering of phonons. That scattering would lower the lattice's part, above all where the spins are disordered. In our test at 300 K, MnF₂, MnO and MnTe, and NiO and Fe₂O₃ with a U, came out at 0.7 to 1.4 times their measured conductivities, but Cr₂O₃ at 3.4 times.", "The conductivity would be 4% higher without four-phonon scattering, and 16% lower in the relaxation-time approximation.", "Our own correction for the longest sound waves, which phono3py's mesh samples poorly, gives 6% of the conductivity.", "By the fitted force constants, the lowest optical mode at Γ is 136 cm⁻¹, moving the atoms mostly perpendicular to c, with 100% of its kinetic energy on Se (50% on Se2 and 50% on Se1); and the lowest mode of the waves that double the cell, at q = (0, 0, 3/2), is 23 cm⁻¹, moving the atoms mostly perpendicular to c, with 75% of its kinetic energy on Se (38% on Se2 and 37% on Se1) and 25% on Cr. Under 40 cm⁻¹ the fit can be off by tens of cm⁻¹, and can hide a weak instability. A mode can be low because its atoms are heavy, so these shares needn't show which atom is held most loosely.", "A separate calculation of its harmonic spectrum, by frozen waves, found no imaginary mode at its own wavevectors.", "The remaining notes are on the crystal's structure and ground state.", "Another structure of this formula, one from the Materials Project in space group P-3m1, lies 107 meV per atom below the crystal.", "The magnetic order is undecided, since the states that were compared may fill their orbitals differently.", "In its magnetic order, a distortion strains the crystal by up to 0.8% and shifts atoms by up to 0.01 Å, which is averaged out in the structure that is given."]}, "run_times": {"this_property": ["Drawing of randomly displaced supercells: 1 s on 4 vCPUs (Intel Xeon).", "r²SCAN+rVV10 single point, 66 runs (spin-polarised): from 39 s (36 atoms, 18 k-points) to 5.0 min (60 atoms, 24 k-points) on 16 vCPUs (Intel Xeon), summing to 2.4 h.", "PBEsol+U single point, 9 runs (12 atoms, spin-polarised): from 14 s (24 k-points, light settings) to 41 s (48 k-points) on 4 vCPUs (Intel Xeon), summing to 3.9 min.", "PBEsol+U single point (12 atoms, 192 k-points, spin-polarised): 36 s on 16 vCPUs (Intel Xeon).", "PBEsol+U search for the lowest filling of the orbitals, 2 runs (12 atoms, 12 k-points, spin-polarised, light settings): 19 to 25 s each on 4 vCPUs (Intel Xeon).", "PBEsol+U relaxation, 2 runs (12 atoms, 168 k-points, spin-polarised): 44 s (2 steps) and 1.9 min (8 steps) on 16 vCPUs (Intel Xeon).", "PBEsol+U single point with band energies, 4 runs (12 atoms, 168 k-points, spin-polarised): from 34 s (bands at 75 k-points) to 76 s (bands at 246 k-points) on 16 vCPUs (Intel Xeon), summing to 3.6 min.", "PBEsol+U DFPT permittivity and Born charges with their ground state (12 atoms, 168 k-points, 550-point k-mesh for the density and further k-points of its own for the field's response, spin-polarised): 11 min on 32 vCPUs (Intel Xeon).", "phono3py and FourPhonon, phonon Boltzmann transport with three-phonon scattering and randomly sampled four-phonon processes, after a fit of force constants to given forces (3 atoms, 4,761 three-phonon q-points): 2.1 min on 16 vCPUs (AMD EPYC).", "Together these used 47 vCPU-hours."]}}